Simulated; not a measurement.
{"formula": "NiS", "space_group": "P6_3/mmc", "property": "magnetic ground state among collinear orders", "method": {"name": "r²SCAN", "program": "dft", "known_error": "On insulators without a U in our tests, it told rightly whether a magnet has a net moment or is an antiferromagnet in 124 of 135, missed measured ordered moments by 0.4 μB on average, and gave an order to 9 of 22 that really have none. Its competing phases and elements may have used one too. Put on one zero, their energies agreed within 0.13 meV per atom in nine of ten, but about one magnetic run in fifty ended in another state."}, "notes": ["The moments are spins alone, and a site's is that within a sphere whose radius is about 0.4 of its atom's shortest bond.", "r²SCAN's large moments can open a gap in a chalcogenide or pnictide of Fe, Co or Ni that is really a metal, as FeSe is, though a real gap may also be over twice as wide."], "caution": "Some of these results are doubtful; see the notes after them.", "values": {"magnetic_order": "antiferromagnetic", "kind_of_order_is_decided_in_this_method": true, "net_moment_μB_per_formula_unit": 0.0, "site_moments_μB": {"Ni": [1.21, -1.21]}, "list_of_orders": [{"order": "the ground state's order (spins opposed in all of the Ni–Ni pairs at 2.70 Å, none at 3.47 Å and all at 4.39 Å)", "energy_meV_per_magnetic_atom": -278}, {"order": "spins opposed in half of the Ni–Ni pairs at 2.70 Å, none at 3.47 Å and half at 4.39 Å", "energy_meV_per_magnetic_atom": -166}, {"order": "spins opposed in none of the Ni–Ni pairs at 2.70 Å, 2/3 at 3.47 Å and 2/3 at 4.39 Å", "energy_meV_per_magnetic_atom": -145}, {"order": "spins opposed in half of the Ni–Ni pairs at 2.70 Å, 2/3 at 3.47 Å and half at 4.39 Å", "energy_meV_per_magnetic_atom": -137}, {"order": "parallel spins", "energy_meV_per_magnetic_atom": 0}]}, "structure": {"cell": {"a": 3.466, "c": 5.395}, "sites": [["Ni", "2a", 0, 0, 0], ["S", "2c", "1/3", "2/3", 0.25]], "relaxed_in": "r²SCAN", "starting_structure": "a measured one from the Crystallography Open Database"}, "measured": ["The measured magnetic order is antiferromagnetic, in an A-type pattern (quoted by Panda et al., arXiv:1311.7443, 2013).", "A real order can be non-collinear, or repeat over a longer distance than any of the few arrangements that are calculated."], "ground_state": {"method": "r²SCAN", "program": "dft", "energy_above_hull_meV_per_atom": 0}, "notes_on_the_results": {"notes": ["By their coarse meshes of k-points, the list's energies can be several meV off.", "Spins are opposed in all of the Ni–Ni pairs at 2.70 Å and in none at 3.47 Å. The spins form alternating (001) layers, 2.7 Å apart.", "This is the lowest state found from 15 collinear starts. The list's distances and energies, per Ni, are from rougher runs with fewer k-points, on one structure close to the final one. With the two compared states relaxed and with the full k-points, this state lies 272 meV per Ni below the state without moments. The list leaves out further states, from −126 up. In the list, the states at −145, −137 and 0 are metals."]}}